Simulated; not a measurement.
{"formula": "ZnSeO3·H2O", "space_group": "P2_1/c", "property": "lattice thermal conductivity", "of": {"temperature_K": 600}, "method": {"name": "the phonons' Boltzmann equation with three-phonon, four-phonon and isotope scattering, and wave-like tunnelling between branches, on forces from r²SCAN+rVV10", "program": "The DFT code, phono3py 4.13 and FourPhonon 1.3, with our own scripts for the force constants", "known_error": "In our tests near 300 K, some in PBEsol, crystals that were too anharmonic for this method or had imaginary modes came out at 0.3 to 4 times the measured value."}, "notes": ["The crystal is taken as perfectly ordered, and any mixing of its elements on one kind of site, as in a solid solution, would usually lower the conductivity, and greatly if their masses differ widely.", "Wavevectors q are in the reciprocal axes of the conventional cell.", "The remaining notes are on the crystal's structure and ground state.", "The gap in r²SCAN+rVV10 is typically 20 to 30% too narrow, by our tests."], "caution": "Some of these results are doubtful; see the notes after them.", "values": {"conductivity_W_per_m_K": null}, "structure": {"cell": {"a": 4.746, "b": 12.821, "c": 7.254, "beta": 128.81}, "sites": [["Zn", "4e", 0.197, 0.2318, 0.3811], ["H", "4e", 0.2701, 0.6088, 0.9535], ["H", "4e", 0.442, 0.627, 0.2183], ["Se", "4e", 0.3792, 0.598, 0.614], ["O", "4e", 0.0435, 0.6286, 0.6215], ["O", "4e", 0.2663, 0.1764, 0.6677], ["O", "4e", 0.2932, 0.6718, 0.3833], ["O", "4e", 0.4993, 0.1101, 0.3863]], "relaxed_in": "r²SCAN+rVV10", "starting_structure": "a calculated one from the Materials Project"}, "ground_state": {"method": "r²SCAN+rVV10", "program": "dft", "energy_above_hull_meV_per_atom": 4, "magnetic_order": "none"}, "notes_on_the_results": {"notes": ["The conductivity isn't settled, since at 600 K the calculated widths of its phonons are on average 35.0% of their frequencies, counting none as over 100%, and we trust this perturbation theory only up to 8%. Without four-phonon scattering, whose calculated rates are unsure once they are so high, the mean width would be 8.7%. The fitted force constants give no imaginary phonon.", "Much of the heat would pass by tunnelling between modes, which this method overestimates in a crystal of weakly bound layers, chains or molecules. The solution itself came to 1.66 W/(m K), as a mean over directions. That and the figures below may be far off, and count as no values. In our tests, crystals that were too anharmonic mostly came out at 0.4 to 0.9 times their measured conductivities, but CuI at 4 times. The force constants were fitted to the forces in 70 randomly displaced supercells, with Born charges found by perturbation theory with r²SCAN.", "By direction, the solution came to 1.82 W/(m K) along a, 0.65 along b and 2.50 along c, and its principal values are 0.65, 1.74 and 2.61. The lowest lies along b. The lowest isn't settled, since much of it is tunnelling between modes, which this method overestimates across weakly bound layers or chains.", "The heat capacity is 3.14 MJ/(m³ K). In displacements as large as classical thermal motion's, the cubic forces are 24% of the harmonic ones. The strongest bonds set that figure, which says little of a loosely held atom. Over all the modes, most of which carry little heat, the phonons' widths are on average 35.0% of their frequencies, and would be 8.7% without four-phonon scattering. Four-phonon collisions make 38% of the scattering of those that carry the heat.", "Half of the heat is carried by phonons below 47 cm⁻¹, and nine tenths below 120, in a spectrum that reaches 3571 and whose widest gap runs from 1606 to 3406. Half is carried by free paths of over 6.0 nm, in modes that hold 0.51% of the heat capacity. Half is carried by phonons that are faster than 2.3 km/s, and half by those that live longer than 2.2 ps. These medians follow whichever modes still carry the heat, so more scattering can raise them.", "By frequency, in steps of 25 cm⁻¹ from zero, the shares of the heat are 23, 41, 17, 8, 2, 1, 1, 2 and 1%, with 5% above 225. By branch, counted from the lowest at each wavevector, the first 6 carry 22, 17, 14, 8, 16 and 9%, and the other 90 together 14%.", "These are the 8 modes with the largest shares of the heat on this mesh of 189 wavevectors, each with its number of equivalent wavevectors, its frequency, speed and lifetime, and their joint share: branch 5 at q = (1/9, 1/3, −1/7), ×4, 47 cm⁻¹, 4.3 km/s, 3.4 ps, 5.3%; branch 3 at q = (0, 1/3, 0), ×2, 24 cm⁻¹, 2.5 km/s, 14 ps, 5.0%; branch 2 at q = (0, 1/3, 0), ×2, 20 cm⁻¹, 2.1 km/s, 14 ps, 3.4%; branch 5 at q = (1/9, 1/3, 0), ×4, 49 cm⁻¹, 3.9 km/s, 2.4 ps, 2.9%; branch 2 at q = (1/9, 0, 0), ×2, 32 cm⁻¹, 3.1 km/s, 6.1 ps, 2.7%; branch 1 at q = (0, 0, 1/7), ×2, 19 cm⁻¹, 2.3 km/s, 11 ps, 2.6%; branch 1 at q = (1/9, 0, −1/7), ×2, 16 cm⁻¹, 2.3 km/s, 12 ps, 2.6%; branch 1 at q = (0, 1/3, 1/7), ×4, 26 cm⁻¹, 1.8 km/s, 7.9 ps, 2.3%. The modes nearest Γ also stand for the longer waves that the mesh misses, so their shares, and those of the lowest frequencies, depend on the mesh. The four-phonon rates are sampled at random, so the lifetime and share of a mode that is scattered mostly that way can be far off.", "It would be 25% higher without four-phonon scattering, the same with one isotope of each element, and the same by relaxation times. Tunnelling between modes gives 71% of it, or 1.2 W/(m K), which is left out of the shares of the heat above. Our own correction for the longest sound waves, which phono3py's mesh samples poorly, gives 6% of the conductivity. In grains of 100 nm, whose walls scatter every phonon, it is 1.62 W/(m K), or 98% as much. That includes 1.2 W/(m K) of tunnelling, which was calculated again with the walls' scattering added to the modes' widths. Of the heat in those grains, tunnelling aside, half is carried below 47 cm⁻¹ and nine tenths below 140, and the lowest three branches carry 51%. Tunnelling isn't calculated again for the mean values without four-phonon scattering and with one isotope of each element, but is held at 1.2 W/(m K).", "By the fitted force constants, the lowest optical mode at Γ is 32 cm⁻¹, with 35% of its kinetic energy on Zn, 34% on Se and 30% on O; and the lowest mode of the waves that double the cell, at q = (0, 1/2, 0), is 22 cm⁻¹, with 36% of its kinetic energy on Se, 33% on Zn and 30% on O. Under 40 cm⁻¹ the fit can be off by tens of cm⁻¹, and can hide a weak instability. A mode can be low because its atoms are heavy, so these shares needn't show which atom is held most loosely.", "At 600 K its phonons are strongly damped. Heat then also shifts their frequencies, which is left out, and can change the value by a third or more. The widths and the four-phonon share may be too high, and the conductivity too low, since the crystal has stiff bonds, with phonons up to 3571 cm⁻¹, and where such bonds swing, as in a molecular ion, this method can overstate four-phonon scattering. Hydrogen's zero-point motion is large, and its effect on the force constants is left out. In our test, r²SCAN gave LiH 1.5 times its measured conductivity, and NaH 3 times a pressed pellet's.", "A separate calculation of its harmonic spectrum, by frozen waves, found no imaginary mode at its own wavevectors."]}, "run_times": {"this_property": ["Drawing of randomly displaced supercells: 4 s on 4 vCPUs (AMD EPYC).", "r²SCAN+rVV10 single point, 74 runs: from 8 s (96 atoms, 3 k-points) to 35 s (160 atoms, 6 k-points) on 16 vCPUs (AMD EPYC), summing to 18 min.", "r²SCAN DFPT permittivity and Born charges with their ground state (32 atoms, 30 k-points, further k-points of its own for the field's response): 31 s on 16 vCPUs (AMD EPYC).", "phono3py and FourPhonon, phonon Boltzmann transport with three-phonon scattering and randomly sampled four-phonon processes, after a fit of force constants to given forces (32 atoms, 189 three-phonon q-points): 10 min on 16 vCPUs (Intel Xeon).", "Together these used 7.7 vCPU-hours."]}}